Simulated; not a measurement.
{"formula": "La2Ru3Ge5", "space_group": "Ibam", "property": "relaxed structure and formation energy", "method": {"name": "r²SCAN", "program": "dft", "known_error": "On alloys and other crystals with few anions or none in our tests, it missed measured formation enthalpies by 0.05 eV per atom and volumes by 1.5% on average. Its competing phases and elements may have used one too. Put on one zero, their energies agreed within 0.13 meV per atom in nine of ten, but about one magnetic run in fifty ended in another state."}, "notes": ["A learned potential took the relaxation's first steps, and DFT finished it. No distortion of lower symmetry was looked for, except any that an order of spins or orbitals brings, so the crystal may be unstable against one.", "The hull is built from a list of measured and predicted phases of these elements, in the same method. Most of those were relaxed by a learned potential and then loosely by DFT, which in a few left the potential's cell as it was.", "In our tests the cohesive energies of 22 transition metals missed by 0.4 eV per atom on average, and a compound carries its elements' errors in proportion.", "The states at the Fermi level are averaged over about 0.1 eV.", "A label such as Ru1 counts that element's sites, in the structure's order.", "The formation energy is relative to double hcp La, hcp Ru and diamond Ge."], "structure": {"cell": {"a": 10.03, "b": 12.557, "c": 5.929}, "sites": [["La", "8j", 0.2308, 0.3643, 0], ["Ru", "4a", 0, 0, 0.25], ["Ru", "8j", 0.0946, 0.6451, 0], ["Ge", "4b", 0.5, 0, 0.25], ["Ge", "8g", 0, 0.2117, 0.25], ["Ge", "8j", 0.1669, 0.0925, 0]], "relaxed_in": "r²SCAN", "before_relaxation": {"source": "a calculated one from the Materials Project", "space_group": "Ibam", "cell": {"a": 10.065, "b": 12.614, "c": 5.951}, "sites": [["La", "8j", 0.2318, 0.3644, 0], ["Ru", "4a", 0, 0, 0.25], ["Ru", "8j", 0.0943, 0.6452, 0], ["Ge", "4b", 0.5, 0, 0.25], ["Ge", "8g", 0, 0.2117, 0.25], ["Ge", "8j", 0.1683, 0.0921, 0]]}}, "values": {"formation_energy_eV_per_atom": -0.684, "energy_above_hull_meV_per_atom": 14, "cohesive_energy_eV_per_atom": 5.3, "band_gap_eV": 0.0, "states_at_fermi_level_per_eV_per_atom": 0.18, "unenhanced_sommerfeld_coefficient_mJ_per_K2_per_mol_of_atoms": 0.42, "density_g_per_cm3": 8.4, "volume_Å3_per_atom": 18.67, "magnetic_order": "none", "dimensions_of_bonding": 3, "is_polar": false, "nearest_neighbours_Å": {"Ru–Ge": 2.48, "La–Ge": 3.04}, "neighbours": {"La": "10 Ge at 3.04 to 3.47 Å and 6 Ru (1 at 3.26, 3 at 3.27 and 2 at 3.52 Å)", "Ru1": "6 Ge (4 at 2.52 and 2 at 2.66 Å), 2 Ru at 2.96 Å and 4 La at 3.52 Å", "Ru2": "5 Ge (1 at 2.48, 2 at 2.52 and 2 at 2.53 Å) and 4 La (1 at 3.26 and 3 at 3.27 Å)", "Ge1": "4 Ru at 2.53 Å, 2 Ge at 2.96 Å and 4 La at 3.23 Å", "Ge2": "3 Ru (2 at 2.52 and 1 at 2.66 Å), 4 Ge (2 at 2.69 and 2 at 2.96 Å) and 4 La (2 at 3.22 and 2 at 3.35 Å)", "Ge3": "3 Ru (1 at 2.48 and 2 at 2.52 Å), 2 Ge at 2.69 Å and 4 La (1 at 3.04, 2 at 3.18 and 1 at 3.47 Å)"}, "lowest_mixture_of_other_formulas": [{"formula": "LaRuGe3", "space_group": "I4mm", "share_of_atoms": 0.5, "formation_energy_eV_per_atom": -0.658, "structure_is_from": "the Materials Project"}, {"formula": "LaRu2Ge2", "space_group": "I4/mmm", "share_of_atoms": 0.5, "formation_energy_eV_per_atom": -0.738, "structure_is_from": "the Materials Project"}], "energy_above_that_mixture_meV_per_atom": 14}, "notes_on_the_results": {"notes": ["Learned potentials relaxed some other structures of this formula and put them higher, and DFT didn't calculate them, so one may still be lower. The nearest is in space group P4/mnc, and is estimated to lie about 10 meV per atom higher.", "The relaxed crystal is itself among the listed phases, one from the Materials Project, and the Materials Project or the COD lists a sample in its space group.", "No lower state came from starting with parallel spins.", "It has no gap, as the valence and conduction bands overlap, by at least 0.40 eV."]}, "run_times": {"relaxation_and_ground_state": ["r²SCAN single point, 2 runs (20 atoms): 18 s (96 k-points, light settings) and 28 s (32 k-points, spin-polarised) on 4 vCPUs (AMD EPYC).", "r²SCAN single point, 3 runs (20 atoms): from 13 s (96 k-points, spin-polarised, light settings) to 17 s (288 k-points) on 16 vCPUs (AMD EPYC), summing to 44 s.", "r²SCAN relaxation (20 atoms, 135 k-points, 6 steps): 22 s on 16 vCPUs (AMD EPYC).", "r²SCAN single point with band energies, 3 runs (20 atoms, 144 k-points): from 12 s (bands at 11 k-points) to 24 s (bands at 122 k-points) on 16 vCPUs (AMD EPYC), summing to 49 s.", "Together these used 34 vCPU-minutes."]}}